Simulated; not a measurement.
{"material": "HfO2 with La on 6.25% of the cation sites, Si on 3.12% of the cation sites and compensating vacancies on 1.56% of the O sites, stress-free", "series": ["Fluorite oxides with 2 La on cation sites, 1 Si on cation sites and 1 anion vacancy, in a cell of 32 formula units, stress-free: the host changes", "HfO2 with 2 X on cation sites, 1 Si on cation sites and 1 anion vacancy, in a cell of 32 formula units, stress-free: the element X changes", "HfO2 with 2 La on cation sites, 1 X on cation sites and 1 anion vacancy, in a cell of 32 formula units, stress-free: the element X changes", "HfO2 with 2n La on cation sites, n Si on cation sites and n anion vacancies, in a cell of 32 formula units, stress-free: the number n changes"], "method": "Plane-wave PAW DFT in our DFT code, with static nuclei, in a neutral periodic cell of 32 formula units, Hf29La2SiO63. Structures were searched with the learned potential PET-MAD, which also proposed the steps, and relaxed on r²SCAN+rVV10's forces at the k-point (¼, ¼, ¼). Values in r²SCAN, PBEsol and LDA are each relaxed again in that functional, on its own lattice, and HSE06's are single points on the r²SCAN+rVV10 structures. Energies, gaps and charges are taken on four k-points that include Γ, after a search for lower electronic states, which also tries spin in the main method, and in the others if the gap is narrow. A gap is between the last filled and the first empty level there, a defect's included. The smooth cutoff is centred at 570 eV, or 510 eV in HSE06. The cell's edges are free and its angles held, but for the monoclinic phase's own. The polar phase's long axis is a, its polar and spacer layers alternate along b, and its polar axis is c. Space groups are those of the pure oxides. Each phase was tested for a plateau by relaxing its atoms further, towards 0.001 eV/Å, and then its cell if they moved, and any fall of over 0.5 meV per formula unit was kept. The cations are in one fixed quasi-random arrangement. Coordinations are Hoppe's effective ones, with their weighted bond lengths. PET-MAD tried each compensating vacancy or guest anion on each site in turn, separately in each stress-free phase. The search for the tetragonal phase leans against forms in which Hf and Zr lose their eighth bond, and of two searches for a sevenfold phase, one that keeps it whole is preferred to one that half collapses. Two cells' levels are lined up by the mean electrostatic potential at their O atoms. There is no vibrational, surface or interface energy.", "known_errors": ["The checks against measurements give mean differences, for r²SCAN+rVV10 unless another method is named. Our marks were set beforehand. A value's is in brackets, and changes between compositions or stresses have to be within 50% of their size, with 80% going the right way.", "The polar phase's lattice constants, against measured ones of HfO2 with Ce, Y or Zr and of ZrO2: 0.6% off on 16 values (mark 1%). This met our marks.", "The HSE06 gap, against a film of Hf0.5Zr0.5O2: 6% too high on 1 value (mark 10%). This met our marks.", "The tetragonal phase's energy over the monoclinic's at 0 K, against the heats of that change in hot HfO2 and ZrO2: 28% too high on 2 values (mark 30%); the change is 98% off. This missed our marks.", "Whether the dopants with which one lab found a high remanent polarisation (Y, La, Sr, Ba, Nd, Sm and Er) favour polar over monoclinic HfO2, at 6.25%, more than those with a low one (Al, Ga, In, Mg, Co and Ni): 42 of 42 pairs go the right way. This met our marks. The order within either group wasn't tested.", "Which way HfO2's phases move with more Y, Sr, Ba, Mg or Ce, against experiment: 5 of 6 go the right way. This met our marks. The wrong one is Mg's.", "Other dopants weren't checked, nor the effects of vacancies or strain.", "VASP's r²SCAN+rVV10 differs by 6% on 23 energies (of 36 meV per formula unit on average).", "In undoped crystals, on 33 energies (of 47 meV per formula unit on average), the differences from the RPA are 6% for r²SCAN+rVV10, 33% for r²SCAN, 13% for PBEsol, 35% for LDA and 50% for HSE06.", "A doped cell's stress-free phases are searched twice, the second time harder. So a lower form may remain.", "Another quasi-random arrangement of the dopants changed 84 energies between phases by 24% on average, and 28 meV per formula unit at most."], "doubts": ["Some of these results are doubtful; see the notes after them."], "energy_over_the_polar_phase_meV_per_formula_unit": {"monoclinic (P2₁/c)": {"r²SCAN+rVV10": -23.0, "r²SCAN": -40.8, "PBEsol": -36.2, "LDA": -23.2, "HSE06": -50.2, "methods_agree_on_the_sign": "yes"}, "antipolar orthorhombic (Pbca)": {"r²SCAN+rVV10": -9.6, "r²SCAN": -2.1, "PBEsol": -1.8, "LDA": -7.1, "HSE06": 6.4, "methods_agree_on_the_sign": "no"}, "tetragonal (P4₂/nmc)": {"r²SCAN+rVV10": -10.7, "r²SCAN": -8.1, "PBEsol": -7.2, "LDA": -19.5, "HSE06": -8.4, "methods_agree_on_the_sign": "yes"}}, "lowest_of_these": {"r²SCAN+rVV10": "monoclinic", "r²SCAN": "monoclinic", "PBEsol": "monoclinic", "LDA": "monoclinic", "HSE06": "monoclinic"}, "r²SCAN+rVV10_over_the_polar_phase_in_two_other_quasi_random_arrangements_searched_once_meV_per_formula_unit": [{"monoclinic": -1.2, "antipolar": -6.4, "tetragonal": -14.7}, {"monoclinic": -23.3, "antipolar": -4.7, "tetragonal": -16.1, "Pbcn": 35.1}], "changes": {"from": "HfO2, stress-free", "the monoclinic (P2₁/c) phase's energy over the polar phase's, in meV per formula unit": {"r²SCAN+rVV10": 21.2, "r²SCAN": 20.9, "PBEsol": 24.6, "LDA": 26.4, "HSE06": 19.1, "methods_agree_on_the_sign": "yes"}, "the antipolar orthorhombic (Pbca) phase's energy over the polar phase's, in meV per formula unit": {"r²SCAN+rVV10": 10.2, "r²SCAN": 13.9, "PBEsol": 14.9, "LDA": 11.5, "HSE06": 19.8, "methods_agree_on_the_sign": "yes"}, "the tetragonal (P4₂/nmc) phase's energy over the polar phase's, in meV per formula unit": {"r²SCAN+rVV10": -92.0, "r²SCAN": -90.8, "PBEsol": -82.5, "LDA": -87.8, "HSE06": -85.6, "methods_agree_on_the_sign": "yes"}, "the polar phase's gap, in eV": {"r²SCAN+rVV10": -0.54, "r²SCAN": -0.47, "PBEsol": -0.44, "LDA": -0.47, "HSE06": -0.53, "methods_agree_on_the_sign": "yes"}, "the polar phase's last filled and first empty levels, in eV": {"HSE06": [0.1, -0.44]}}, "phases": {"polar orthorhombic (Pca2₁)": {"search": "PET-MAD relaxed 91 starts, of which 90 kept this phase, and r²SCAN+rVV10 refined 10.", "r²SCAN+rVV10": {"a_b_c_A": [5.268, 5.061, 5.087], "volume_per_cation_site_A3": 33.91, "by_element": {"La": {"coordination": 6.8, "bond_A": 2.383, "bader_charge_e": 2.15}, "Hf": {"coordination": 6.6, "bond_A": 2.127, "bader_charge_e": 2.73}, "Si": {"coordination": 4.8, "bond_A": 1.752, "bader_charge_e": 3.27}, "O": {"coordination": 3.2, "bond_A": 2.107, "bader_charge_e": -1.38}}, "mean_anion_shifts_from_fluorite_A": {"tetragonal_along_a": 0.345, "polar_along_c": 0.242, "antipolar_along_c": 0.256}, "rms_shift_from_the_pure_phase_A": 0.19}, "r²SCAN": {"a_b_c_A": [5.287, 5.073, 5.101]}, "PBEsol": {"a_b_c_A": [5.263, 5.06, 5.085]}, "LDA": {"a_b_c_A": [5.212, 5.019, 5.042]}, "gap_eV": {"r²SCAN+rVV10": 4.44, "r²SCAN": 4.51, "PBEsol": 3.94, "LDA": 3.9, "HSE06": 5.61}, "lowest_sites_found": [{"what": "anion vacancy", "bonded_sites": ["Hf", "Hf", "Si"], "nearest_dopant_A": 2.0}]}, "monoclinic (P2₁/c)": {"search": "PET-MAD relaxed 99 starts, of which 99 kept this phase, and r²SCAN+rVV10 refined 10.", "r²SCAN+rVV10": {"a_b_c_A": [5.308, 5.148, 5.202], "angles_deg": [90.0, 90.0, 99.0], "volume_per_cation_site_A3": 35.1, "by_element": {"La": {"coordination": 6.5, "bond_A": 2.364, "bader_charge_e": 2.14}, "Hf": {"coordination": 6.5, "bond_A": 2.12, "bader_charge_e": 2.72}, "Si": {"coordination": 4.0, "bond_A": 1.668, "bader_charge_e": 3.31}, "O": {"coordination": 3.2, "bond_A": 2.099, "bader_charge_e": -1.37}}}, "r²SCAN": {"a_b_c_A": [5.35, 5.17, 5.197], "angles_deg": [90.0, 90.0, 99.2]}, "PBEsol": {"a_b_c_A": [5.313, 5.15, 5.201], "angles_deg": [90.0, 90.0, 99.5]}, "LDA": {"a_b_c_A": [5.241, 5.098, 5.173], "angles_deg": [90.0, 90.0, 99.5]}, "gap_eV": {"r²SCAN+rVV10": 4.66, "r²SCAN": 4.71, "PBEsol": 4.08, "LDA": 4.04, "HSE06": 5.79}, "last_filled_and_first_empty_levels'_shifts_from_the_polar_phase_eV": {"HSE06": [-0.02, 0.16]}, "lowest_sites_found": [{"what": "anion vacancy", "bonded_sites": ["Hf", "Hf", "Si"], "nearest_dopant_A": 2.1}]}, "antipolar orthorhombic (Pbca)": {"search": "PET-MAD relaxed 91 starts, of which 91 kept this phase, and r²SCAN+rVV10 refined 12.", "r²SCAN+rVV10": {"a_b_c_A": [5.227, 5.019, 5.093], "volume_per_cation_site_A3": 33.4, "by_element": {"La": {"coordination": 6.6, "bond_A": 2.4, "bader_charge_e": 2.13}, "Hf": {"coordination": 6.7, "bond_A": 2.13, "bader_charge_e": 2.72}, "Si": {"coordination": 4.0, "bond_A": 1.685, "bader_charge_e": 3.28}, "O": {"coordination": 3.2, "bond_A": 2.104, "bader_charge_e": -1.37}}}, "r²SCAN": {"a_b_c_A": [5.238, 5.036, 5.108]}, "PBEsol": {"a_b_c_A": [5.223, 5.018, 5.09]}, "LDA": {"a_b_c_A": [5.181, 4.973, 5.044]}, "gap_eV": {"r²SCAN+rVV10": 4.24, "r²SCAN": 4.28, "PBEsol": 3.77, "LDA": 3.75, "HSE06": 5.35}, "last_filled_and_first_empty_levels'_shifts_from_the_polar_phase_eV": {"HSE06": [-0.07, -0.34]}, "lowest_sites_found": [{"what": "anion vacancy", "bonded_sites": ["Hf", "Hf", "La"], "nearest_dopant_A": 2.0}]}, "tetragonal (P4₂/nmc)": {"search": "PET-MAD relaxed 91 starts, of which 87 kept this phase, and r²SCAN+rVV10 refined 18.", "r²SCAN+rVV10": {"a_b_c_A": [5.177, 5.108, 5.082], "volume_per_cation_site_A3": 33.6, "by_element": {"La": {"coordination": 7.5, "bond_A": 2.42, "bader_charge_e": 2.15}, "Hf": {"coordination": 6.5, "bond_A": 2.132, "bader_charge_e": 2.73}, "Si": {"coordination": 4.0, "bond_A": 1.659, "bader_charge_e": 3.3}, "O": {"coordination": 3.2, "bond_A": 2.111, "bader_charge_e": -1.38}}, "rms_shift_from_the_pure_phase_A": 0.3, "share_of_Hf_and_Zr_with_eight_bonds_of_those_that_vacancies_allow": 0.67}, "r²SCAN": {"a_b_c_A": [5.204, 5.126, 5.104]}, "PBEsol": {"a_b_c_A": [5.168, 5.106, 5.08]}, "LDA": {"a_b_c_A": [5.071, 5.093, 5.05]}, "gap_eV": {"r²SCAN+rVV10": 4.81, "r²SCAN": 4.91, "PBEsol": 4.3, "LDA": 4.27, "HSE06": 5.97}, "last_filled_and_first_empty_levels'_shifts_from_the_polar_phase_eV": {"HSE06": [-0.11, 0.25]}, "lowest_sites_found": [{"what": "anion vacancy", "bonded_sites": ["Hf", "Hf", "Hf", "Si"], "nearest_dopant_A": 2.1}]}, "non-polar orthorhombic (Pbcn)": {"search": "PET-MAD relaxed 91 starts, of which 91 kept this phase, and r²SCAN+rVV10 refined 6.", "not_found": "In r²SCAN+rVV10 it relaxed to a structure nearer to the tetragonal phase. It ended 0.34 Å rms from the pure tetragonal phase, with 4 atoms over 0.7 Å from its sites, and 34% of the way to the polar phase. That end lies at +22.0 meV per formula unit from the polar phase."}}, "r²SCAN+rVV10_structure_of_the_polar_phase": {"cell_A": [[10.535, 0.0, 0.0], [0.0, 10.122, 0.0], [0.0, 0.0, 10.174]], "fractional_positions": {"La": "0.0113 0.0024 0.0003; 0.4970 0.4953 0.4921", "Hf": "0.0172 0.0092 0.4994; 0.9914 0.2491 0.2527; 0.9852 0.2421 0.7488; 0.0253 0.5094 0.0050; 0.0064 0.5028 0.5129; 0.9791 0.7492 0.2534; 0.9832 0.7397 0.7469; 0.2393 0.0132 0.2506; 0.2358 0.0070 0.7443; 0.2654 0.2352 0.9825; 0.2658 0.2404 0.4937; 0.2364 0.5121 0.7491; 0.2750 0.7383 0.0028; 0.2612 0.7465 0.5012; 0.5207 0.0053 0.9982; 0.5148 0.9990 0.5000; 0.5058 0.2315 0.2493; 0.4878 0.2381 0.7511; 0.5204 0.5091 0.9938; 0.4869 0.7444 0.2434; 0.4850 0.7425 0.7469; 0.7413 0.0088 0.2500; 0.7345 0.0086 0.7488; 0.7724 0.2494 0.0025; 0.7699 0.2378 0.5006; 0.7359 0.5111 0.2481; 0.7345 0.5096 0.7485; 0.7692 0.7350 0.9929; 0.7601 0.7403 0.4996", "Si": "0.1859 0.5375 0.2906", "O": "0.1487 0.1621 0.1310; 0.1213 0.1485 0.3752; 0.1327 0.1449 0.6204; 0.1303 0.1547 0.8629; 0.1010 0.4218 0.2007; 0.1804 0.4261 0.4302; 0.0717 0.4095 0.6828; 0.1914 0.4119 0.9337; 0.1506 0.6431 0.1473; 0.0959 0.6416 0.3831; 0.1305 0.6456 0.6283; 0.1188 0.6419 0.8821; 0.0781 0.9085 0.2020; 0.1851 0.9138 0.4333; 0.0676 0.9093 0.6775; 0.1982 0.8991 0.9139; 0.3902 0.1336 0.1212; 0.3744 0.0884 0.3751; 0.3855 0.1147 0.6188; 0.3702 0.1004 0.8702; 0.3980 0.3306 0.3754; 0.3266 0.3523 0.6599; 0.4304 0.3412 0.9261; 0.4070 0.6222 0.1094; 0.3237 0.6120 0.3430; 0.3703 0.6188 0.6274; 0.3702 0.6060 0.8698; 0.3284 0.8583 0.1667; 0.4341 0.8256 0.4287; 0.3258 0.8517 0.6668; 0.4417 0.8399 0.9236; 0.6460 0.1404 0.1231; 0.6197 0.1354 0.3766; 0.6361 0.1434 0.6235; 0.6134 0.1427 0.8759; 0.5653 0.4031 0.1686; 0.6843 0.3879 0.4060; 0.5771 0.4016 0.6929; 0.6896 0.4108 0.9291; 0.6456 0.6395 0.1202; 0.6184 0.6488 0.3642; 0.6340 0.6478 0.6272; 0.6206 0.6455 0.8717; 0.5729 0.9111 0.1773; 0.6824 0.9079 0.4267; 0.5685 0.9110 0.6784; 0.6880 0.9107 0.9282; 0.8824 0.1235 0.1381; 0.8720 0.1071 0.3774; 0.8865 0.1050 0.6253; 0.8562 0.1236 0.8667; 0.8384 0.3599 0.1708; 0.9371 0.3393 0.4285; 0.8269 0.3482 0.6682; 0.9472 0.3390 0.9340; 0.8957 0.6141 0.1242; 0.8589 0.6048 0.3766; 0.8798 0.6090 0.6255; 0.8712 0.5917 0.8745; 0.8262 0.8508 0.1660; 0.9286 0.8424 0.4289; 0.8179 0.8428 0.6761; 0.9278 0.8214 0.9159"}}, "notes_on_the_results": {"doubts": ["Of two searches for the stress-free polar phase, before any neutral vacancy was added, the less distorted cell was kept, which lay 11% of the way to another phase or variant. The other, at 39%, was 2 meV per formula unit lower in r²SCAN+rVV10.", "The cell that is listed as tetragonal is so only on average. It has distorted with the cell's own period, and only 67% of the Hf and Zr that could have eight bonds keep them. An undistorted tetragonal phase would lie higher."]}, "run_times": ["one phase's search with PET-MAD, and its r²SCAN+rVV10 relaxations in our DFT code, 20 runs (95 atoms): 271 to 3,084 s each on 8 vCPUs (AMD EPYC, AMD EPYC 9755, Intel Xeon).", "tighter r²SCAN+rVV10 relaxations of the phases in our DFT code, 13 runs (95 atoms): 62 to 166 s each on 8 vCPUs (AMD EPYC 9755).", "r²SCAN+rVV10 single points in our DFT code, with a search for lower electronic states and Bader charges (95 atoms): 2,515 s on 8 vCPUs (AMD EPYC 9755).", "the phases, bands and saddle relaxed again in r²SCAN, in our DFT code, with steps from PET-MAD (95 atoms): 3,561 s on 8 vCPUs (AMD EPYC 9755).", "tighter r²SCAN relaxations of the phases in our DFT code (95 atoms): 439 s on 8 vCPUs (AMD EPYC 9755).", "r²SCAN single points in our DFT code, with a search for lower electronic states (95 atoms): 894 s on 8 vCPUs (AMD EPYC 9755).", "the phases, bands and saddle relaxed again in PBEsol, in our DFT code, with steps from PET-MAD (95 atoms): 2,607 s on 8 vCPUs (AMD EPYC 9755).", "tighter PBEsol relaxations of the phases in our DFT code (95 atoms): 235 s on 8 vCPUs (AMD EPYC 9755).", "PBEsol single points in our DFT code, with a search for lower electronic states (95 atoms): 275 s on 8 vCPUs (AMD EPYC 9755).", "the phases, bands and saddle relaxed again in LDA, in our DFT code, with steps from PET-MAD (95 atoms): 3,709 s on 8 vCPUs (AMD EPYC 9755).", "tighter LDA relaxations of the phases in our DFT code (95 atoms): 214 s on 8 vCPUs (AMD EPYC 9755).", "LDA single points in our DFT code, with a search for lower electronic states (95 atoms): 228 s on 8 vCPUs (AMD EPYC 9755).", "HSE06 single points in our DFT code, with a search for lower electronic states (95 atoms): 77 s on one H100.", "r²SCAN+rVV10 single points in our DFT code, with a search for lower electronic states, 2 runs (95 atoms): 358 to 429 s each on 8 vCPUs (AMD EPYC 9755)."]}